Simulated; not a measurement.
{"formula": "Rb2W2O7", "space_group": "Pbam", "property": "spin–orbit splittings at the band edges", "method": {"name": "r²SCAN with spin–orbit coupling", "program": "dft", "known_error": "In our tests on 11 semiconductors with no atom heavier than tellurium, r²SCAN's split-off energies were typically 5% under the measured ones (in Carrier and Wei, arXiv:cond-mat/0403409), while its gaps are usually too narrow, and its spin splittings have had only one test against measurement (Sakano et al., arXiv:1205.3005)."}, "notes": ["The bands, and so the gap, were made self-consistent with spin–orbit coupling, with no atom moved.", "The crystal has an inversion, which with time reversal keeps every level twofold, so no band's spins are split.", "Coordinates of k are in the reciprocal axes of the conventional cell.", "The remaining notes are on the crystal's structure and ground state.", "The gap in r²SCAN is typically 20 to 30% too narrow, by our tests."], "caution": "The crystal's structure or ground state is in some doubt; see the notes after the results.", "structure": {"cell": {"a": 6.139, "b": 14.345, "c": 3.836}, "sites": [["Rb", "4g", 0.1706, 0.1699, 0], ["W", "4h", 0.2177, 0.4366, 0.5], ["O", "2b", 0, 0, 0.5], ["O", "4g", 0.226, 0.4494, 0], ["O", "4h", 0.0805, 0.5793, 0.5], ["O", "4h", 0.1935, 0.8199, 0.5]], "relaxed_in": "r²SCAN", "starting_structure": "a calculated one from the Alexandria database"}, "values": {"r²SCAN_gap_without_the_coupling_eV": 2.4, "r²SCAN_gap_with_the_coupling_eV": 2.38, "valence_top_at": "near k = (0.5, 0.33, 0.5)", "conduction_bottom_at": "Γ", "valence_spin_splitting_meV": 0, "valence_spin_splitting_coefficient_α_eV_Å": 0, "conduction_spin_splitting_meV": 0, "conduction_spin_splitting_coefficient_α_eV_Å": 0}, "ground_state": {"method": "r²SCAN", "program": "dft", "energy_above_hull_meV_per_atom": 8, "magnetic_order": "none"}, "notes_on_the_results": {"notes": ["Without the coupling, neither edge is a threefold level that lies clear of the other bands, so no split-off energy is given.", "The remaining notes are on the crystal's structure and ground state.", "The crystal lies 8 meV per atom above another structure of this formula, one from the Materials Project in space group P2_1/c."]}, "run_times": {"this_property": ["r²SCAN+SOC single point with band energies (22 atoms, 24 k-points, with a search for the band edges over many further k-points): 30 s on 16 vCPUs (Intel Xeon)."]}}